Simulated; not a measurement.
{"formula": "NaYbP2S6", "space_group": "P-1", "property": "a calculation that gave no result", "of": "relaxed structure and ground state", "method": {"name": "r²SCAN", "program": "VASP 6.6.1", "in_general": "The crystal is relaxed with density functional theory in VASP, a plane-wave PAW code, using r²SCAN, a meta-GGA functional, with spin. DFT starts from a learned potential's guess (PET-MAD or PET-OMat) where that lies near the starting structure, and from the starting structure too where the guess goes far. A few collinear magnetic orders are tried wherever a moment survives, and the relaxation keeps the starting symmetry unless such an order lowers it. All this is at 0 K, for perfectly ordered crystals, without zero-point energy, spin–orbit coupling, a Hubbard U or long-range dispersion forces. VASP gives the energies, forces and stresses, and our own optimiser moves the atoms and the cell, with the stress corrected for the finite cutoff."}, "notes": ["Its times may leave out other runs that it had begun."], "structure": {"relaxed_in": null, "starting_structure": "a measured one from the Crystallography Open Database", "before_relaxation": {"space_group": "P-1", "cell": {"a": 6.824, "b": 7.037, "c": 9.107, "alpha": 87.17, "beta": 87.62, "gamma": 88.3}, "sites": [["Na", "2i", 0.0317, 0.1023, 0.2323], ["Yb", "2i", 0.4727, 0.6186, 0.2441], ["P", "2i", 0.15, 0.536, 0.5269], ["P", "2i", 0.4341, 0.8913, 0.9355], ["S", "2i", 0.153, 0.5268, 0.7489], ["S", "2i", 0.2023, 0.7959, 0.059], ["S", "2i", 0.2029, 0.7916, 0.4293], ["S", "2i", 0.3329, 0.3335, 0.4425], ["S", "2i", 0.3536, 0.3193, 0.0595], ["S", "2i", 0.3762, 0.0191, 0.7402]]}}, "notes_on_the_results": {"notes": ["It was stopped before it finished."]}, "run_times": {"this_calculation": ["VASP, r²SCAN single point, 5 runs (20 atoms, light settings): from 8.2 min (12 k-points, spin-polarised) to 2.9 h (60 k-points, spin-polarised) on 16 vCPUs, summing to 6.6 h.", "VASP, r²SCAN single point, 2 runs (20 atoms, 108 k-points, spin-polarised): 52 min to 5.8 h each on 32 vCPUs (AMD EPYC).", "The learned potential PET-OMat, finite-difference Hessian to precondition DFT's relaxation, 4 runs (20 atoms): 9 to 15 s each on 4 vCPUs, summing to 48 s.", "VASP, r²SCAN relaxation, 3 runs (20 atoms, spin-polarised): from 3.4 h (24 k-points, 11 steps) to 8.5 h (108 k-points, 12 steps) on 32 vCPUs (AMD EPYC), summing to 17 h.", "VASP, r²SCAN single point, unfinished, 15 runs (40 atoms, spin-polarised, light settings): from 6.0 h to 6.0 h (both of those: 32 k-points) on 16 vCPUs (AMD EPYC), summing to 90 h.", "VASP, r²SCAN relaxation, unfinished (20 atoms, 108 k-points, spin-polarised): 5.0 h on 32 vCPUs (AMD EPYC).", "Together these used 2475 vCPU-hours."]}}